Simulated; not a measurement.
{"formula": "AcMgON", "space_group": "Pca2_1", "property": "spin–orbit splittings at the band edges", "method": {"name": "r²SCAN with spin–orbit coupling", "program": "dft", "known_error": "In our tests on 11 semiconductors with no atom heavier than tellurium, r²SCAN's split-off energies were typically 5% under the measured ones (in Carrier and Wei, arXiv:cond-mat/0403409), while its gaps are usually too narrow, and its spin splittings have had only one test against measurement (Sakano et al., arXiv:1205.3005)."}, "notes": ["The bands, and so the gap, were made self-consistent with spin–orbit coupling, with no atom moved.", "Coordinates of k are in the reciprocal axes of the conventional cell.", "The remaining notes are on the crystal's structure and ground state.", "The gap in r²SCAN is typically 20 to 30% too narrow, by our tests.", "With spin–orbit coupling a gap in r²SCAN is usually too narrow, so it needn't be nearer the real one than the gap without."], "structure": {"cell": {"a": 5.824, "b": 8.218, "c": 5.557}, "sites": [["Mg", "4a", 0.0613, 0.0984, 0], ["Ac", "4a", 0.0202, 0.6604, 0.0092], ["O", "4a", 0.1323, 0.0677, 0.6536], ["N", "4a", 0.0352, 0.6511, 0.528]], "relaxed_in": "r²SCAN", "starting_structure": "a calculated one from the Open Quantum Materials Database"}, "values": {"r²SCAN_gap_without_the_coupling_eV": 1.51, "r²SCAN_gap_with_the_coupling_eV": 1.35, "valence_top_at": "near k = (0.01, 0, 0)", "conduction_bottom_at": "near k = (0, 0.37, 0)", "valence_spin_splitting_meV": 1, "valence_spin_splitting_coefficient_α_eV_Å": "under 0.05", "conduction_spin_splitting_meV": 10, "conduction_spin_splitting_coefficient_α_eV_Å": 0.21}, "ground_state": {"method": "r²SCAN", "program": "dft", "energy_above_hull_meV_per_atom": 65, "magnetic_order": "none"}, "notes_on_the_results": {"notes": ["Without the coupling, neither edge is a threefold level that lies clear of the other bands, so no split-off energy is given.", "Spins at the valence edge: the band's two branches lie within 1 meV of each other. Near Γ they have no splitting that is linear in k, or one with a coefficient under 0.05 eV Å. The fit gives about 0.049, which is too small to be resolved here.", "Spins at the conduction edge: the band's two branches lie 9.7 meV apart. The edge lies 0.100 Å⁻¹ from the zone-boundary point k = (0, 0.5, 0), where time reversal makes them meet, and 2.7 meV lower than the band there. Near that point they part by 2αk, with a linear coefficient α of 0.21 eV Å along [1 0 0], 0.05 along [0 1 0], and next to nothing at right angles to both. The edge's offset is partly in a direction with less splitting, and parts the levels only as 0.025 Å⁻¹ would at the largest α. The spins keep mostly to one axis, along [0 1 0]. Their component along it makes up 94% of their squared length, with each direction of k weighted by its splitting squared. Rashba's pattern makes up 73% of the spins' squared length, with the same weights."]}, "run_times": {"this_property": ["r²SCAN+SOC single point with band energies (16 atoms, 36 k-points, with a search for the band edges over many further k-points): 7.8 min on 16 vCPUs (Intel Xeon)."]}}